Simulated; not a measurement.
{"formula": "La5Ir3", "space_group": "P4/ncc", "property": "Bader charges", "method": {"name": "r²SCAN, with Bader's analysis of the density", "program": "our DFT code", "known_error": "In our tests on over 100 crystals, our DFT code's and VASP's mean charges of an element differed by 0.01 e in the median, and by about 0.3 e at most, in perchlorates, where our DFT code's match a calculation with all the electrons."}, "notes": ["Sites are numbered by element in the order of the structure's list, and are given only where an element's atoms differ by 0.05 e or more.", "A Bader charge is not an oxidation state: in a salt it's usually smaller, and in an alloy it also counts how the atoms share the space.", "Our own script averages the atoms' charges, and gives any maximum of the density on a bond between two like atoms of a non-metal or metalloid to those atoms.", "Electrons between the atoms, as in an electride, count as an atom's unless the density has a maximum there.", "The values leave out spin–orbit coupling."], "caution": "The crystal's structure or ground state is in some doubt; see the notes after the results.", "structure": {"origin_choice": 2, "cell": {"a": 11.438, "c": 6.636}, "sites": [["La", "4b", 0.75, 0.25, 0], ["La", "16g", 0.0436, 0.157, 0.0994], ["Ir", "4c", 0.25, 0.25, 0.3635], ["Ir", "8f", 0.0964, 0.9036, 0.25]], "relaxed_in": "r²SCAN", "starting_structure": "a calculated one from the Materials Project"}, "values": {"mean_charges_e": {"La": 1.22, "Ir": -2.04}, "charges_of_unlike_sites_e": {"La1": 1.03, "La2": 1.27, "Ir1": -1.74, "Ir2": -2.19}, "mean_basin_volumes_Å3": {"La": 24.0, "Ir": 32.4}}, "ground_state": {"method": "r²SCAN", "program": "our DFT code", "energy_above_hull_meV_per_atom": 0, "magnetic_order": "none"}, "notes_on_the_results": {"notes": ["The remaining notes are on the crystal's structure and ground state.", "Learned potentials relaxed some other structures of this formula and put them higher, and DFT didn't calculate them, so one may still be lower."]}, "run_times": {"this_property": ["Our DFT code, r²SCAN single point with Bader charges (32 atoms, 108 k-points): 59 s on 16 vCPUs (AMD EPYC)."]}}